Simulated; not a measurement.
{"series": "A radical breaks one of a surface atom's bonds (the etchant: H; the atom's end groups: Br; the atom's bonds to the solid: 3; the atom that the radical attacks: the reacting one; the kind of bond: one to the solid)", "what_changes": "the surface and its site, and where an atom has unlike bonds the one that breaks", "about": "These values are gathered from the members' own records, and the series may have further members that aren't given here. A pair of members is compared in the methods that have both. The methods disagree on it if two put it in opposite orders, each by more than any stated margin, and it's otherwise too close to tell if one is within that margin. Signs are counted likewise. A percentage is null where the mean size is within the margin. Agreement between methods doesn't show that they're right.", "quantities": [{"quantity": "the adsorption energy, in eV", "methods_and_checks": ["Plane-wave PAW DFT on slabs in VASP 6.6.1, with no zero-point terms. A learned potential proposed the structures, r²SCAN+rVV10 converged them, and any other method is a single point on those. For five abstractions of H from silanes and germane by H or Br atoms in the gas, whose measured activation energies are 0.03 to 0.22 eV, r²SCAN+rVV10 and HSE06-D3(BJ) gave no barrier, and CCSD(T) on r²SCAN+rVV10's paths was 67% too low, so all missed our mark. The highest step of one atom's removal didn't predict the measured activation energies of eight whole etches of Si and SiO₂, and missed our mark. Three of those, all by halogens or their atoms, had a stage for which no path to a stable product was found, and the other five were off by 0.8 eV on average (about 80%). These checks, and any counts of repeated searches, are from calculations in our DFT code, another code. The quickest 26 of 28 steps that were searched afresh in both codes had the same sort of outcome, though in one a search found only a part of the path. Their r²SCAN+rVV10 barriers and other energies differed by a mean 0.018 eV (under 2%), and by at most 0.05 eV but for two reaction energies (0.13 and 0.28 eV), whose searches probably found different products. The other 2 weren't compared. RPBE has no dispersion term, so can put a state that dispersion binds, as it does a large adsorbed molecule, far too high. The methods' agreement is therefore also counted without it. A value “on a cluster” is a hybrid's on the slab, corrected to the named method on a cluster that is cut from it, and so isn't independent of that hybrid's."], "members": [{"member": "Ge(100)-(2×1), with one Br on each dimer atom; site 1; (*Ge)₂(*GeBr)GeBr; bond to *Ge (a back bond)", "note": "Its own record lists a doubt. A search for the etchant's first reaction there has a record of its own.", "r²SCAN+rVV10": -0.09, "HSE06-D3(BJ)": -0.03, "rev-vdW-DF2": -0.09, "RPBE": 0.09, "ωB97M-V on a cluster": 0.01}, {"member": "Ge(111), with one Br on each top Ge atom; site 1; (*Ge)₃GeBr; bond to *Ge (a back bond)", "note": "Its own record lists a doubt.", "r²SCAN+rVV10": -0.08, "HSE06-D3(BJ)": -0.03, "rev-vdW-DF2": -0.09, "RPBE": 0.07, "ωB97M-V on a cluster": 0.01}], "agreement": {"margin": 0.03, "all methods but RPBE and ωB97M-V on a cluster": {"on_each_member's_sign": {"agree": 0, "disagree": 0, "too_close_to_tell": 2}, "on_each_pair's_order": {"agree": 0, "disagree": 0, "too_close_to_tell": 1}}, "all methods": {"on_each_member's_sign": {"agree": 0, "disagree": 2}, "on_each_pair's_order": {"agree": 0, "disagree": 0, "too_close_to_tell": 1}}, "HSE06-D3(BJ) against r²SCAN+rVV10": {"on_each_member's_sign": {"agree": 0, "disagree": 0, "too_close_to_tell": 2}, "on_each_pair's_order": {"agree": 0, "disagree": 0, "too_close_to_tell": 1}, "mean_difference": 0.055, "mean_absolute_difference_as_percent_of_the_mean_size": 64.7, "mean_absolute_difference_in_changes_between_members_as_percent_of_their_mean_size": null}, "rev-vdW-DF2 against r²SCAN+rVV10": {"on_each_member's_sign": {"agree": 2, "disagree": 0}, "on_each_pair's_order": {"agree": 0, "disagree": 0, "too_close_to_tell": 1}, "mean_difference": -0.005, "mean_absolute_difference_as_percent_of_the_mean_size": 5.9, "mean_absolute_difference_in_changes_between_members_as_percent_of_their_mean_size": null}, "RPBE against r²SCAN+rVV10": {"on_each_member's_sign": {"agree": 0, "disagree": 2}, "on_each_pair's_order": {"agree": 0, "disagree": 0, "too_close_to_tell": 1}, "mean_difference": 0.165, "mean_absolute_difference_as_percent_of_the_mean_size": 194.1, "mean_absolute_difference_in_changes_between_members_as_percent_of_their_mean_size": null}, "ωB97M-V on a cluster against r²SCAN+rVV10": {"on_each_member's_sign": {"agree": 0, "disagree": 0, "too_close_to_tell": 2}, "on_each_pair's_order": {"agree": 0, "disagree": 0, "too_close_to_tell": 1}, "mean_difference": 0.095, "mean_absolute_difference_as_percent_of_the_mean_size": 111.8, "mean_absolute_difference_in_changes_between_members_as_percent_of_their_mean_size": null}}}, {"quantity": "the reaction energy, in eV", "methods_and_checks": [{"for": ["Ge(100)-(2×1), with one Br on each dimer atom; site 1; (*Ge)₂(*GeBr)GeBr; bond to *Ge (a back bond)", "Ge(111), with one Br on each top Ge atom; site 1; (*Ge)₃GeBr; bond to *Ge (a back bond)"], "about": "Plane-wave PAW DFT on slabs in VASP 6.6.1, with no zero-point terms. A learned potential proposed the structures, r²SCAN+rVV10 converged them, and any other method is a single point on those. For five abstractions of H from silanes and germane by H or Br atoms in the gas, whose measured activation energies are 0.03 to 0.22 eV, r²SCAN+rVV10 and HSE06-D3(BJ) gave no barrier, and CCSD(T) on r²SCAN+rVV10's paths was 67% too low, so all missed our mark. The highest step of one atom's removal didn't predict the measured activation energies of eight whole etches of Si and SiO₂, and missed our mark. Three of those, all by halogens or their atoms, had a stage for which no path to a stable product was found, and the other five were off by 0.8 eV on average (about 80%). These checks, and any counts of repeated searches, are from calculations in our DFT code, another code. The quickest 26 of 28 steps that were searched afresh in both codes had the same sort of outcome, though in one a search found only a part of the path. Their r²SCAN+rVV10 barriers and other energies differed by a mean 0.018 eV (under 2%), and by at most 0.05 eV but for two reaction energies (0.13 and 0.28 eV), whose searches probably found different products. The other 2 weren't compared. RPBE has no dispersion term, so can put a state that dispersion binds, as it does a large adsorbed molecule, far too high. The methods' agreement is therefore also counted without it. A value “on a cluster” is a hybrid's on the slab, corrected to the named method on a cluster that is cut from it, and so isn't independent of that hybrid's."}, {"for": ["Ge(100)-(2×1), with one Br on each dimer atom; site 1; (*Ge)₂(*GeBr)GeBr; bond to *GeBr (a dimer bond)"], "about": "Plane-wave PAW DFT on slabs in VASP 6.6.1, with no zero-point terms. A learned potential proposed the structures, r²SCAN+rVV10 converged them, and any other method is a single point on those. For five abstractions of H from silanes and germane by H or Br atoms in the gas, whose measured activation energies are 0.03 to 0.22 eV, r²SCAN+rVV10 and HSE06-D3(BJ) gave no barrier, and CCSD(T) on r²SCAN+rVV10's paths was 67% too low, so all missed our mark. The highest step of one atom's removal didn't predict the measured activation energies of eight whole etches of Si and SiO₂, and missed our mark. Three of those, all by halogens or their atoms, had a stage for which no path to a stable product was found, and the other five were off by 0.8 eV on average (about 80%). These checks, and any counts of repeated searches, are from calculations in our DFT code, another code. The quickest 26 of 28 steps that were searched afresh in both codes had the same sort of outcome, though in one a search found only a part of the path. Their r²SCAN+rVV10 barriers and other energies differed by a mean 0.018 eV (under 2%), and by at most 0.05 eV but for two reaction energies (0.13 and 0.28 eV), whose searches probably found different products. The other 2 weren't compared. RPBE has no dispersion term, so can put a state that dispersion binds, as it does a large adsorbed molecule, far too high. The methods' agreement is therefore also counted without it."}], "members": [{"member": "Ge(100)-(2×1), with one Br on each dimer atom; site 1; (*Ge)₂(*GeBr)GeBr; bond to *Ge (a back bond)", "note": "Its own record lists a doubt. A search for the etchant's first reaction there has a record of its own.", "r²SCAN+rVV10": -0.93, "HSE06-D3(BJ)": -0.84, "rev-vdW-DF2": -1.1, "RPBE": -0.69, "ωB97M-V on a cluster": -0.95}, {"member": "Ge(100)-(2×1), with one Br on each dimer atom; site 1; (*Ge)₂(*GeBr)GeBr; bond to *GeBr (a dimer bond)", "note": "Its own record lists a doubt. A search for the etchant's first reaction there has a record of its own. It's to the lowest product found. The first search's product gives -1.12 eV in r²SCAN+rVV10.", "r²SCAN+rVV10": -1.42, "HSE06-D3(BJ)": -1.33, "rev-vdW-DF2": -1.57, "RPBE": -1.14}, {"member": "Ge(111), with one Br on each top Ge atom; site 1; (*Ge)₃GeBr; bond to *Ge (a back bond)", "note": "Its own record lists a doubt.", "r²SCAN+rVV10": -0.64, "HSE06-D3(BJ)": -0.51, "rev-vdW-DF2": -0.91, "RPBE": -0.49}], "agreement": {"margin": 0.03, "all methods but RPBE and ωB97M-V on a cluster": {"on_each_member's_sign": {"agree": 3, "disagree": 0}, "on_each_pair's_order": {"agree": 3, "disagree": 0}}, "all methods": {"on_each_member's_sign": {"agree": 3, "disagree": 0}, "on_each_pair's_order": {"agree": 3, "disagree": 0}}, "HSE06-D3(BJ) against r²SCAN+rVV10": {"on_each_member's_sign": {"agree": 3, "disagree": 0}, "on_each_pair's_order": {"agree": 3, "disagree": 0}, "mean_difference": 0.103, "mean_absolute_difference_as_percent_of_the_mean_size": 10.4, "mean_absolute_difference_in_changes_between_members_as_percent_of_their_mean_size": 5.1}, "rev-vdW-DF2 against r²SCAN+rVV10": {"on_each_member's_sign": {"agree": 3, "disagree": 0}, "on_each_pair's_order": {"agree": 3, "disagree": 0}, "mean_difference": -0.197, "mean_absolute_difference_as_percent_of_the_mean_size": 19.7, "mean_absolute_difference_in_changes_between_members_as_percent_of_their_mean_size": 15.4}, "RPBE against r²SCAN+rVV10": {"on_each_member's_sign": {"agree": 3, "disagree": 0}, "on_each_pair's_order": {"agree": 3, "disagree": 0}, "mean_difference": 0.223, "mean_absolute_difference_as_percent_of_the_mean_size": 22.4, "mean_absolute_difference_in_changes_between_members_as_percent_of_their_mean_size": 16.7}}}]}